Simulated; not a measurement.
{"material": "amorphous Hf₀.₆La₀.₄O₁.₅₄N₀.₁₇ on 4H-SiC", "family": "amorphous insulators on GaN and silicon carbide", "design": {"channel": "4H-SiC", "host": "Hf", "guest": "La", "share": 0.4, "nitrogen": 0.1}, "what": "one cell of amorphous Hf₀.₆La₀.₄O₁.₅₄N₀.₁₇", "formula": "Hf21La14N6O54", "method": "Quenched from the melt with the learned potential PET-MAD, which also gave the vibrations, and relaxed with its cell in r²SCAN (our DFT code). The gap with vibrations is from one snapshot, so its difference from the gap at rest is noisy. A gap is at Γ. It passes over one filled level for every 20 anions, and up to as many empty ones that are spread over fewer than ten atoms. The optical permittivity is from r²SCAN in VASP.", "check_against_measurements": {"summary": "Barriers for holes were compared with 18 photoemission values from three groups, mostly of simple oxides on GaN. A change of insulator within one group's values was 0.63 eV off, against 1.03 eV for predicting no change, but among the metal oxides alone it was hardly better than predicting no change. Barriers for electrons failed the same check (1.6 eV off, no better than no change), and oxynitrides, the interface's own dipole and the other properties are unchecked.", "properties": {"barrier for holes": {"bar": "missed, with an error in a change of 0.63 eV, where 0.5 was allowed and predicting no change gives 1.03", "least_change_taken_as_resolved": "0.65 eV"}}, "failed": {"barrier for electrons": "an error in a change of 1.63 eV, against a bar of 0.50 and 1.60 for predicting no change"}}, "known_limit": "Against 12 measured cases on GaN and SiC, ten of this method's conduction edges were within about 0.8 eV, as often high as low. MgO's was about 3 eV too low, and that of an oxide of Al and Ti 1.5 eV too high. So a change in the barrier for electrons between insulators was no better than predicting none.", "caveats": ["By our own rule, a cell is partly crystallised if its cations' strongest Bragg peak is over half a perfect crystal's. Glassy ones have 0.15 to 0.4 of it, and some lie between.", "The hybrid's gaps of these glasses can miss those of real films by about 2 eV either way. Silica's is 9.9 eV against a measured 8.9 (Afanas'ev and Stesmans, 2000), and MgO's barriers on GaN are 2.3 eV for holes and 0.1 for electrons, against a measured 1.2 and 2.8 (Supardan and colleagues, 2019)."], "quench_ps": 13.8, "partly_crystallised": false, "density_g_cm3": 7.93, "optical_permittivity_zz": 4.398, "gap_ev": {"r2scan": 3.951, "hse06": 4.885, "dielectric_dependent_pbe0": 5.436, "dielectric_dependent_pbe0_with_vibrations": 5.234}, "cations": {"Hf": {"anions_around": 5.952, "median_bond_angstrom": 2.104}, "La": {"anions_around": 7.286, "median_bond_angstrom": 2.529}}, "largest_force_left_ev_angstrom": 0.041, "structure_from_learned_potential": {"lattice_angstrom": [[11.157, 0.0, 0.0], [0.0, 11.157, 0.0], [0.0, 0.0, 11.157]], "sites_fractional": [["O", 0.403, 0.9523, 0.428], ["Hf", 0.6434, 0.2138, 0.3316], ["La", 0.3456, 0.3917, 0.8967], ["O", 0.6516, 0.1222, 0.4833], ["La", 0.587, 0.9708, 0.815], ["O", 0.8279, 0.2449, 0.3183], ["O", 0.7834, 0.3223, 0.7896], ["O", 0.166, 0.9788, 0.6669], ["Hf", 0.3088, 0.9116, 0.7428], ["O", 0.3397, 0.2609, 0.4646], ["Hf", 0.2631, 0.6849, 0.9264], ["Hf", 0.6336, 0.5417, 0.4269], ["La", 0.0178, 0.914, 0.8389], ["O", 0.5938, 0.3651, 0.4409], ["O", 0.7128, 0.1031, 0.7264], ["Hf", 0.3314, 0.9364, 0.0397], ["O", 0.1308, 0.1291, 0.4891], ["Hf", 0.963, 0.3172, 0.7214], ["La", 0.7888, 0.172, 0.9383], ["O", 0.0065, 0.4781, 0.1214], ["O", 0.4752, 0.225, 0.2719], ["O", 0.4188, 0.3264, 0.714], ["N", 0.4825, 0.5557, 0.3078], ["O", 0.3846, 0.8297, 0.8945], ["Hf", 0.5776, 0.8853, 0.1772], ["N", 0.9443, 0.5016, 0.7804], ["La", 0.1479, 0.5613, 0.6836], ["La", 0.0846, 0.5657, 0.3929], ["Hf", 0.9794, 0.554, 0.9606], ["O", 0.5424, 0.6739, 0.5122], ["O", 0.1549, 0.5416, 0.9231], ["O", 0.9151, 0.9193, 0.6447], ["O", 0.1867, 0.7077, 0.2732], ["Hf", 0.1239, 0.3526, 0.1837], ["Hf", 0.7491, 0.5009, 0.8201], ["O", 0.9129, 0.0489, 0.4287], ["Hf", 0.9935, 0.2385, 0.4402], ["O", 0.9871, 0.3928, 0.3252], ["N", 0.2484, 0.4595, 0.2643], ["Hf", 0.5342, 0.8544, 0.493], ["O", 0.8005, 0.4914, 0.0022], ["O", 0.6777, 0.8958, 0.5956], ["O", 0.7771, 0.6586, 0.4409], ["O", 0.2265, 0.0267, 0.9], ["La", 0.299, 0.1052, 0.3318], ["La", 0.8307, 0.7216, 0.6265], ["O", 0.5745, 0.4831, 0.8719], ["O", 0.3421, 0.0938, 0.1215], ["N", 0.9633, 0.7325, 0.9891], ["O", 0.4385, 0.8253, 0.6543], ["O", 0.5119, 0.9722, 0.0269], ["La", 0.5857, 0.4993, 0.0911], ["O", 0.4551, 0.3364, 0.0534], ["La", 0.2643, 0.1962, 0.6433], ["Hf", 0.5114, 0.1719, 0.0924], ["O", 0.9575, 0.6751, 0.2694], ["O", 0.3368, 0.5842, 0.7904], ["O", 0.6408, 0.0661, 0.2036], ["O", 0.8684, 0.863, 0.1848], ["N", 0.726, 0.6942, 0.8201], ["O", 0.4113, 0.0567, 0.7281], ["O", 0.1443, 0.2948, 0.796], ["O", 0.6783, 0.5058, 0.6334], ["Hf", 0.3691, 0.4228, 0.3951], ["Hf", 0.8491, 0.3828, 0.1882], ["O", 0.6441, 0.8365, 0.3402], ["Hf", 0.3441, 0.6398, 0.219], ["Hf", 0.7838, 0.7762, 0.9742], ["Hf", 0.1094, 0.1659, 0.9427], ["N", 0.6674, 0.74, 0.1127], ["Hf", 0.0508, 0.7939, 0.1691], ["O", 0.0556, 0.3669, 0.5675], ["O", 0.0978, 0.1987, 0.2727], ["O", 0.0383, 0.6938, 0.5613], ["La", 0.5175, 0.6337, 0.7185], ["O", 0.175, 0.7697, 0.7883], ["O", 0.1987, 0.8079, 0.0504], ["La", 0.6072, 0.284, 0.6535], ["O", 0.1969, 0.2893, 0.0345], ["O", 0.3746, 0.5974, 0.0491], ["O", 0.739, 0.5266, 0.2589], ["O", 0.8778, 0.2202, 0.5856], ["O", 0.2771, 0.5201, 0.5112], ["O", 0.938, 0.2571, 0.0822], ["Hf", 0.7827, 0.7198, 0.2669], ["O", 0.4069, 0.8244, 0.1818], ["O", 0.7831, 0.9453, 0.9229], ["Hf", 0.7932, 0.0464, 0.5754], ["O", 0.0202, 0.0297, 0.0219], ["O", 0.97, 0.1563, 0.8225], ["La", 0.9237, 0.0643, 0.2093], ["O", 0.6832, 0.303, 0.146], ["O", 0.0904, 0.9367, 0.2687], ["La", 0.0729, 0.9217, 0.4902], ["O", 0.5882, 0.1646, 0.9272]]}, "structure_after_r2scan": {"lattice_angstrom": [[11.124, 0.213, 0.131], [0.213, 11.041, 0.004], [0.131, 0.004, 11.328]], "sites_fractional": [["O", 0.4001, 0.9498, 0.4308], ["Hf", 0.6425, 0.2166, 0.3287], ["La", 0.3517, 0.3878, 0.8973], ["O", 0.6542, 0.128, 0.4794], ["La", 0.5857, 0.9723, 0.813], ["O", 0.827, 0.2474, 0.316], ["O", 0.7849, 0.3232, 0.7903], ["O", 0.1684, 0.9828, 0.6668], ["Hf", 0.306, 0.9179, 0.753], ["O", 0.3424, 0.2564, 0.4645], ["Hf", 0.2619, 0.6836, 0.9261], ["Hf", 0.6283, 0.5471, 0.4157], ["La", 0.0125, 0.9183, 0.8381], ["O", 0.5893, 0.3722, 0.4397], ["O", 0.7088, 0.1063, 0.7235], ["Hf", 0.3294, 0.934, 0.0418], ["O", 0.1331, 0.1283, 0.4861], ["Hf", 0.963, 0.3161, 0.7192], ["La", 0.7826, 0.1751, 0.9388], ["O", 0.0089, 0.4737, 0.1165], ["O", 0.4724, 0.2431, 0.2723], ["O", 0.4186, 0.3289, 0.7101], ["N", 0.4821, 0.5585, 0.3013], ["O", 0.3852, 0.8253, 0.8977], ["Hf", 0.5714, 0.8837, 0.1802], ["N", 0.9455, 0.5034, 0.7779], ["La", 0.156, 0.5567, 0.6831], ["La", 0.085, 0.5605, 0.395], ["Hf", 0.9822, 0.5506, 0.9571], ["O", 0.5359, 0.6736, 0.5125], ["O", 0.1587, 0.5385, 0.9208], ["O", 0.9151, 0.9168, 0.6424], ["O", 0.1842, 0.7083, 0.2818], ["Hf", 0.1308, 0.352, 0.1819], ["Hf", 0.7502, 0.5036, 0.8219], ["O", 0.9166, 0.0497, 0.4309], ["Hf", 0.9928, 0.238, 0.4397], ["O", 0.9875, 0.3919, 0.3209], ["N", 0.2514, 0.4567, 0.2615], ["Hf", 0.5342, 0.8547, 0.4959], ["O", 0.8028, 0.4921, 0.9995], ["O", 0.6806, 0.897, 0.5888], ["O", 0.7766, 0.6564, 0.438], ["O", 0.2229, 0.024, 0.9079], ["La", 0.2968, 0.1036, 0.3343], ["La", 0.8324, 0.715, 0.6232], ["O", 0.576, 0.4818, 0.8741], ["O", 0.3411, 0.0929, 0.1268], ["N", 0.9612, 0.7307, 0.9852], ["O", 0.4449, 0.8361, 0.6611], ["O", 0.5107, 0.9676, 0.0286], ["La", 0.5864, 0.4995, 0.0885], ["O", 0.4555, 0.3396, 0.0572], ["La", 0.2635, 0.2002, 0.6414], ["Hf", 0.5053, 0.1713, 0.0967], ["O", 0.9595, 0.6685, 0.265], ["O", 0.3397, 0.5825, 0.79], ["O", 0.6303, 0.0674, 0.2085], ["O", 0.8703, 0.8654, 0.1912], ["N", 0.7205, 0.7008, 0.8201], ["O", 0.4052, 0.0631, 0.7399], ["O", 0.1378, 0.2941, 0.796], ["O", 0.6842, 0.5088, 0.6422], ["Hf", 0.3764, 0.4141, 0.3864], ["Hf", 0.8529, 0.3836, 0.1855], ["O", 0.6389, 0.8332, 0.3395], ["Hf", 0.3399, 0.6399, 0.216], ["Hf", 0.7814, 0.7765, 0.9716], ["Hf", 0.0971, 0.1702, 0.9499], ["N", 0.6707, 0.7407, 0.1151], ["Hf", 0.0517, 0.7931, 0.1735], ["O", 0.0545, 0.3645, 0.5649], ["O", 0.1012, 0.1968, 0.2704], ["O", 0.042, 0.6913, 0.5626], ["La", 0.5193, 0.6389, 0.7219], ["O", 0.1755, 0.7726, 0.7914], ["O", 0.2, 0.8021, 0.0567], ["La", 0.6107, 0.2931, 0.6513], ["O", 0.1998, 0.2866, 0.0306], ["O", 0.3745, 0.596, 0.0477], ["O", 0.7402, 0.5266, 0.2547], ["O", 0.8765, 0.2214, 0.5855], ["O", 0.2772, 0.5109, 0.5058], ["O", 0.9471, 0.2528, 0.0729], ["Hf", 0.7853, 0.7197, 0.2655], ["O", 0.4026, 0.8232, 0.1836], ["O", 0.7831, 0.9472, 0.9203], ["Hf", 0.7928, 0.0466, 0.5741], ["O", 0.0175, 0.0234, 0.0238], ["O", 0.9683, 0.1526, 0.8236], ["La", 0.9287, 0.0652, 0.2121], ["O", 0.691, 0.3018, 0.1423], ["O", 0.0911, 0.9348, 0.2712], ["La", 0.0776, 0.9183, 0.4945], ["O", 0.5823, 0.1636, 0.9324]]}, "run_times": ["r²SCAN and HSE06 on the channel's crystal in our DFT code (8 atoms): 8 s on 16 vCPUs (Intel Xeon).", "melt, quench and vibrations of the glass with PET-MAD, 6 runs (95 atoms): 2,082 to 2,188 s each on 4 vCPUs (AMD EPYC).", "r²SCAN relaxation of the glass in our DFT code, 6 runs (95 atoms): 188 to 1,425 s each on 16 vCPUs (AMD EPYC, Intel Xeon).", "levels of the glass in our DFT code, once with HSE06 and twice with dielectric-dependent PBE0, 6 runs (95 atoms): 432 to 1,003 s each on 16 vCPUs (AMD EPYC, Intel Xeon).", "melt and quench of the insulator on the channel with PET-MAD, 10 runs (269 atoms): 1,125 to 1,647 s each on 16 vCPUs (AMD EPYC).", "r²SCAN relaxation of the stack in our DFT code, 10 runs (365 atoms): 278 to 501 s each on 16 vCPUs (Intel Xeon)."]}